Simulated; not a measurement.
{"material": "amorphous SiO₂/largely crystalline HfO₂ with an oxide layer of 75% V and 25% La", "family": "dipole layers between amorphous silica and largely crystalline hafnia", "design": {"dopant": "La", "codopant": "V", "share": 75}, "added_cations_1e14_per_cm2": {"La": 1.81, "V": 5.44}, "method": "Learned potentials made this structure. NEP89 quenched the two films, and PET-MAD relaxed them, and then, with every mass set to 25 u, melted the middle of the stack at 5000 K, held it at 3200 K for 4.5 ps, cooled it to 1400 K in 9 ps and then to 100 K, and relaxed it. r²SCAN at 500 eV (PAW, Γ point, dipole correction) then relaxed it for up to 12 steps, towards 0.12 eV/Å. Atoms tagged 0 stayed where the potentials put them, and those tagged 2 moved as one body. The undoped stacks' and crystalline oxides' values were calculated beforehand in the DFT code, with the same PAW files. A threshold shift is the vacuum step of a blank, which is the same stack with a layer of HfO₂, less this stack's.", "check_against_measurements": "This method missed its check: for six elements, differences between mean shifts were 0.32 V off, where 0.25 was allowed and predicting no change gives 0.44. That supports a large change's direction, and not its size. The other quantities are unchecked. No measured shift was compared for V.", "limits": "There is no silicon channel, gate metal or fixed charge, and the layer was put at the interface by hand. The potentials have no explicit long-range electrostatics. PET-MAD's energies favour large dipoles more than r²SCAN's do, so it probably exaggerates differences between layers. The slab's free faces can set its gap. The melt's height is fixed by an assumed volume for each oxide, which the added thickness mostly repeats.", "note": "This is one small glass. Its step scatters from glass to glass by 0.6 to 1.2 V, depending on the layer, so only the mean of many is a prediction. A state's shares are as the DFT code divides it among the atoms, and another division would give other shares.", "zero_of_the_shifts": "The blank only adds HfO₂ to HfO₂, which should shift nothing, yet its vacuum step lies 0.26 ± 0.05 V from that of the stack with no layer, for an unknown cause. So the zero of these shifts is unsure by about that much, and those from the blank were mostly more negative than the measured ones.", "threshold_shift_of_all_cells_V": {"mean": -0.343, "standard_error": 0.073, "cells": 127, "mean_from_the_stack_with_no_layer": -0.077}, "r2SCAN": {"vacuum_step_hafnia_less_silica_eV": 0.222, "slab_gap_eV": 0.346, "highest_filled_state_shares": {"O": 0.95, "Si": 0.0, "Hf": 0.05, "V": 0.0, "La": 0.0}, "lowest_empty_state_shares": {"O": 0.29, "Si": 0.02, "Hf": 0.0, "V": 0.69, "La": 0.0}, "threshold_shift_V": -1.249, "largest_force_left_eV_per_angstrom": 0.326, "dopants": {"La": {"effective_coordination_number": 5.17, "oxygen_bond_angstrom": 2.414, "share_of_its_oxygens_on_Si": 0.27, "share_of_its_oxygens_on_Hf": 0.45}, "V": {"effective_coordination_number": 3.95, "oxygen_bond_angstrom": 1.727, "share_of_its_oxygens_on_Si": 0.4, "share_of_its_oxygens_on_Hf": 0.4}}, "Si_O_Si_bridges": 41, "oxygens_on_one_Si": 14, "O_O_bonds": 0}, "structure_from_the_learned_potentials": {"cell_angstrom": [10.5, 10.5, 30.0], "elements": "O Si O Si O O O O O O Si O Si O O O O Si O Si O O O Si O O Si O O O O Si Si Si O O Si O Si O O O O O O O Si Si Si O Si O Si Si O Si O O O O Si O Si Si O O O O O O Si O O Hf O O O O O O O Hf O O Hf O O Hf Hf Hf Hf O O O O O Hf O O O O O Hf O Hf Hf Hf O Hf O Hf Hf O O O Hf O Hf Hf O O O O Hf O O O O O O Hf O O Hf O O Hf O O Hf Hf O O O O O O V O V O O V O V O O O V O O La La O O V O O O O", "tags": "10001100010110110101101110011001111100011100111000100111100001000000010011211212221112221112221121211221212112211211211221221222211222112112221111111111111111111111111111", "positions_angstrom": [[0.166, 3.745, 13.571], [8.499, 0.38, 6.525], [6.005, 5.307, 8.118], [9.253, 5.872, 7.06], [4.749, 2.751, 12.415], [7.191, 3.525, 9.633], [2.183, 1.842, 8.306], [8.112, 10.235, 7.968], [0.698, 2.908, 6.386], [6.308, 8.842, 9.139], [9.8, 2.844, 7.233], [9.023, 5.223, 10.45], [0.975, 1.919, 9.486], [5.594, 0.103, 7.499], [8.139, 7.229, 17.07], [8.803, 3.078, 11.799], [1.512, 9.627, 7.975], [6.422, 8.089, 10.541], [10.091, 1.973, 8.569], [9.148, 6.751, 9.959], [4.665, 4.088, 10.173], [7.318, 10.379, 5.513], [6.407, 0.759, 10.028], [5.117, 4.172, 11.762], [6.321, 9.214, 11.714], [7.854, 5.862, 6.228], [1.434, 7.113, 6.211], [7.902, 7.482, 10.664], [3.056, 8.828, 9.822], [1.994, 0.681, 5.946], [9.397, 4.352, 7.599], [1.222, 7.432, 11.665], [10.32, 2.723, 12.298], [3.267, 3.54, 15.925], [0.98, 6.909, 13.139], [2.532, 6.693, 11.04], [5.011, 2.874, 6.31], [5.503, 6.865, 6.01], [4.252, 7.87, 6.018], [0.033, 7.366, 10.569], [4.559, 4.383, 16.474], [0.742, 2.834, 10.852], [9.069, 6.907, 8.324], [4.816, 9.271, 5.302], [1.452, 0.539, 10.268], [4.243, 5.327, 12.462], [7.944, 4.115, 10.935], [2.5, 8.381, 8.366], [2.096, 2.129, 6.702], [8.59, 2.023, 6.503], [4.004, 6.75, 11.753], [5.71, 4.23, 5.729], [5.738, 3.947, 8.994], [0.581, 4.472, 15.001], [0.042, 4.137, 16.532], [5.844, 0.26, 11.498], [2.226, 4.392, 14.998], [1.685, 7.072, 7.831], [0.053, 6.23, 6.092], [9.991, 10.393, 6.219], [1.025, 9.971, 6.445], [6.686, 4.627, 11.842], [6.66, 10.376, 8.681], [6.28, 5.552, 6.517], [3.852, 8.416, 7.485], [5.303, 1.534, 5.428], [3.381, 3.003, 6.276], [5.571, 2.79, 7.855], [1.128, 8.597, 5.616], [10.241, 1.236, 12.869], [5.718, 0.02, 5.876], [2.946, 6.941, 5.525], [6.796, 10.167, 18.99], [6.634, 6.339, 20.62], [6.388, 9.156, 22.878], [3.21, 4.339, 19.293], [1.782, 2.245, 19.88], [6.385, 3.909, 22.879], [6.305, 7.472, 18.988], [8.138, 3.583, 24.69], [8.137, 8.834, 24.691], [4.635, 5.023, 23.173], [4.492, 10.223, 14.272], [0.928, 0.016, 21.085], [1.277, 3.662, 18.488], [9.886, 9.157, 22.875], [1.144, 1.141, 24.638], [8.136, 10.272, 23.165], [10.011, 6.511, 20.462], [2.702, 0.632, 20.413], [9.966, 6.282, 17.183], [9.889, 1.182, 22.684], [4.638, 1.141, 24.637], [2.884, 3.91, 22.88], [7.747, 2.049, 17.641], [8.154, 9.895, 16.67], [4.638, 10.271, 23.166], [4.614, 0.015, 21.006], [1.135, 3.581, 24.698], [0.9, 7.756, 16.579], [1.334, 7.613, 20.511], [6.387, 6.433, 22.688], [2.886, 7.687, 24.269], [9.177, 5.416, 18.858], [2.886, 2.434, 24.265], [6.156, 2.904, 16.574], [9.887, 2.436, 24.266], [4.678, 5.496, 21.044], [1.705, 8.2, 18.57], [1.132, 8.834, 24.692], [1.136, 5.021, 23.172], [9.802, 1.236, 20.508], [8.265, 7.677, 20.547], [2.889, 1.187, 22.678], [8.232, 0.01, 21.111], [2.751, 6.079, 20.46], [4.632, 3.581, 24.693], [6.445, 0.853, 20.493], [8.138, 3.733, 18.927], [9.89, 3.906, 22.879], [8.13, 1.144, 24.635], [1.023, 5.093, 21.043], [1.143, 6.393, 24.642], [1.135, 10.273, 23.164], [3.36, 7.175, 18.89], [2.891, 6.437, 22.685], [2.885, 9.161, 22.883], [9.886, 6.433, 22.688], [8.138, 6.393, 24.643], [9.904, 8.734, 14.442], [8.024, 8.607, 18.687], [6.385, 1.183, 22.679], [4.638, 8.83, 24.691], [6.388, 7.685, 24.27], [6.527, 1.031, 12.73], [8.197, 5.137, 21.062], [9.887, 7.689, 24.267], [6.16, 3.619, 14.384], [10.462, 6.023, 15.096], [6.385, 2.436, 24.263], [8.139, 5.023, 23.17], [4.637, 6.39, 24.647], [2.116, 8.837, 14.636], [9.624, 0.084, 18.797], [4.859, 2.669, 20.895], [10.064, 7.841, 18.73], [2.414, 2.862, 17.093], [0.703, 7.802, 14.751], [9.809, 1.234, 16.022], [2.622, 10.039, 10.972], [4.02, 7.952, 12.81], [1.622, 9.047, 11.936], [3.89, 8.738, 14.409], [6.267, 4.738, 19.302], [4.793, 3.696, 19.626], [4.164, 0.241, 11.417], [7.842, 2.365, 20.371], [1.133, 5.723, 18.459], [8.896, 0.733, 17.321], [4.667, 7.858, 15.597], [9.98, 2.819, 19.087], [5.855, 6.398, 17.051], [8.627, 0.309, 14.161], [6.626, 1.396, 15.209], [7.307, 4.407, 16.997], [5.501, 2.177, 13.983], [4.104, 2.323, 15.137], [5.236, 2.524, 18.398], [2.422, 9.98, 18.834], [5.216, 7.019, 10.697]]}, "structure_after_r2SCAN": {"cell_angstrom": [10.5, 10.5, 30.0], "elements": "O Si O Si O O O O O O Si O Si O O O O Si O Si O O O Si O O Si O O O O Si Si Si O O Si O Si O O O O O O O Si Si Si O Si O Si Si O Si O O O O Si O Si Si O O O O O O Si O O Hf O O O O O O O Hf O O Hf O O Hf Hf Hf Hf O O O O O Hf O O O O O Hf O Hf Hf Hf O Hf O Hf Hf O O O Hf O Hf Hf O O O O Hf O O O O O O Hf O O Hf O O Hf O O Hf Hf O O O O O O V O V O O V O V O O O V O O La La O O V O O O O", "tags": "10001100010110110101101110011001111100011100111000100111100001000000010011211212221112221112221121211221212112211211211221221222211222112112221111111111111111111111111111", "positions_angstrom": [[0.192, 3.343, 13.521], [8.499, 0.38, 6.525], [6.005, 5.307, 8.118], [9.253, 5.872, 7.06], [4.831, 2.695, 12.255], [7.184, 3.498, 9.61], [2.183, 1.842, 8.306], [8.112, 10.235, 7.968], [0.698, 2.908, 6.386], [6.325, 8.821, 9.1], [9.8, 2.844, 7.233], [9.042, 5.171, 10.42], [0.974, 1.822, 9.474], [5.594, 0.103, 7.499], [8.11, 6.718, 17.262], [8.789, 2.966, 11.717], [1.512, 9.627, 7.975], [6.388, 8.038, 10.494], [10.091, 1.973, 8.569], [9.134, 6.709, 9.961], [4.66, 4.151, 10.146], [7.318, 10.379, 5.513], [6.337, 0.735, 10.016], [5.152, 4.167, 11.729], [6.276, 9.158, 11.665], [7.854, 5.862, 6.228], [1.434, 7.113, 6.211], [7.86, 7.412, 10.645], [3.007, 8.752, 9.853], [1.994, 0.681, 5.946], [9.397, 4.352, 7.599], [1.16, 7.285, 11.712], [10.241, 2.432, 12.238], [3.205, 3.231, 15.865], [0.794, 6.688, 13.12], [2.485, 6.582, 11.073], [5.011, 2.874, 6.31], [5.503, 6.865, 6.01], [4.252, 7.87, 6.018], [0.01, 7.335, 10.561], [4.483, 4.045, 16.498], [0.746, 2.648, 10.865], [9.069, 6.907, 8.324], [4.816, 9.271, 5.302], [1.422, 0.392, 10.216], [4.3, 5.308, 12.475], [7.966, 4.062, 10.911], [2.5, 8.381, 8.366], [2.096, 2.129, 6.702], [8.59, 2.023, 6.503], [3.977, 6.704, 11.741], [5.71, 4.23, 5.729], [5.738, 3.947, 8.994], [0.517, 4.042, 14.964], [-0.067, 3.53, 16.401], [5.776, 0.199, 11.473], [2.162, 4.168, 15.016], [1.685, 7.072, 7.831], [0.053, 6.23, 6.092], [9.991, 10.393, 6.219], [1.025, 9.971, 6.445], [6.724, 4.62, 11.809], [6.66, 10.376, 8.681], [6.28, 5.552, 6.517], [3.852, 8.416, 7.485], [5.303, 1.534, 5.428], [3.381, 3.003, 6.276], [5.571, 2.79, 7.855], [1.128, 8.597, 5.616], [10.045, 0.92, 12.688], [5.718, 0.02, 5.876], [2.946, 6.941, 5.525], [6.675, 9.224, 18.762], [6.534, 5.105, 20.515], [6.337, 7.848, 22.741], [3.097, 3.358, 19.148], [1.878, 1.195, 19.55], [6.335, 2.601, 22.743], [6.246, 6.532, 19.172], [8.088, 2.275, 24.554], [8.087, 7.526, 24.554], [4.585, 3.715, 23.036], [4.33, 9.952, 14.49], [0.912, -1.066, 20.891], [1.173, 2.783, 18.426], [9.836, 7.849, 22.738], [1.094, -0.168, 24.501], [8.086, 8.964, 23.028], [10.08, 5.427, 20.432], [2.734, -0.372, 20.282], [9.766, 5.502, 17.205], [9.839, -0.126, 22.547], [4.588, -0.168, 24.5], [2.833, 2.602, 22.743], [7.418, 1.395, 17.679], [7.579, 9.476, 16.163], [4.587, 8.962, 23.029], [4.593, -1.275, 20.906], [1.084, 2.272, 24.561], [0.751, 7.038, 16.681], [1.354, 6.511, 20.578], [6.336, 5.125, 22.551], [2.836, 6.378, 24.133], [9.266, 4.363, 18.833], [2.836, 1.126, 24.128], [6.206, 2.688, 16.543], [9.836, 1.128, 24.129], [4.642, 4.21, 20.919], [1.684, 7.177, 18.62], [1.082, 7.526, 24.555], [1.086, 3.713, 23.036], [9.73, 0.011, 20.325], [8.223, 6.364, 20.681], [2.839, -0.121, 22.541], [8.173, -1.382, 20.877], [2.755, 4.996, 20.376], [4.582, 2.273, 24.557], [6.315, -0.293, 20.4], [8.2, 2.692, 19.126], [9.839, 2.598, 22.742], [8.079, -0.164, 24.498], [1.012, 3.892, 20.856], [1.092, 5.085, 24.505], [1.085, 8.965, 23.028], [3.392, 6.193, 18.905], [2.841, 5.128, 22.549], [2.835, 7.853, 22.746], [9.836, 5.124, 22.551], [8.088, 5.084, 24.506], [9.817, 8.355, 14.668], [8.039, 7.717, 19.112], [6.334, -0.125, 22.542], [4.587, 7.522, 24.554], [6.337, 6.376, 24.133], [6.475, 0.926, 12.702], [8.058, 3.796, 20.916], [9.836, 6.381, 24.13], [6.073, 3.627, 14.365], [10.288, 5.536, 15.05], [6.334, 1.127, 24.126], [8.088, 3.714, 23.034], [4.586, 5.082, 24.51], [2.017, 8.328, 14.824], [9.298, -0.956, 18.527], [4.76, 1.246, 20.369], [10.023, 6.917, 18.924], [2.312, 2.361, 16.862], [0.562, 7.335, 14.892], [9.47, 0.598, 16.114], [2.557, 9.931, 11.029], [3.948, 7.925, 12.77], [1.576, 8.919, 11.982], [3.777, 8.454, 14.487], [6.182, 3.509, 19.073], [4.64, 2.573, 19.307], [4.09, 0.16, 11.437], [7.894, 1.112, 20.39], [1.108, 4.913, 18.416], [8.41, -0.07, 17.205], [4.71, 7.484, 15.483], [9.956, 1.705, 19.034], [5.799, 6.082, 17.011], [8.452, -0.058, 14.094], [6.649, 1.357, 15.06], [7.467, 4.063, 16.871], [5.5, 2.176, 13.899], [4.026, 2.171, 14.857], [4.79, 1.783, 17.849], [2.496, 8.933, 18.745], [5.158, 6.994, 10.645]]}, "run_times": ["melt and quench of 2 cells with the learned potential PET-MAD, 64 runs (170 atoms): 3,049 to 9,246 s each on 4 vCPUs (AMD EPYC).", "r²SCAN relaxation, 128 runs (170 atoms): 120 to 1,245 s each on 16 vCPUs (AMD EPYC, Intel Xeon).", "HSE06 single point, 4 runs (170 atoms): 857 to 1,393 s each on 16 vCPUs (AMD EPYC, Intel Xeon)."]}